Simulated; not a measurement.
{"formula": "SrZrSi2O7", "space_group": "C2", "property": "infrared spectrum", "method": {"name": "r²SCAN, from the harmonic vibrations at Γ and the Born charges", "program": "dft", "known_error": "In our tests of r²SCAN on 200 measured infrared and Raman lines of 41 crystals, half of the frequencies were within 1.6% and nine in ten within 7%, soft ones worst, but no intensity was compared with a measurement."}, "notes": ["By symmetry, the optical modes are 14A + 16B, seen in both Raman and infrared spectra.", "Only a few kinds of bond are examined in naming a mode's motion, so it may also stretch others.", "The lines are at their harmonic, transverse frequencies. Stability away from Γ wasn't calculated. Intensities are areas, averaged over directions and for a mole of the formula as it's written. A relative one has the largest as 100. Brackets give the direction of the field that is absorbed. Only the main shares of the kinetic energy are given.", "The remaining notes are on the crystal's structure and ground state.", "The gap in r²SCAN is typically 20 to 30% too narrow, by our tests."], "caution": "Some of these results are doubtful; see the notes after them.", "values": {"infrared_active_lines": 30, "strongest_line_cm-1": 936, "its_intensity_km_per_mol": 2237, "total_intensity_km_per_mol": 10679, "highest_polar_longitudinal_frequency_cm-1": 1087, "lines": [{"frequency_cm-1": 57, "symmetry": "B (⊥ b)", "relative_intensity": 3, "raman_active": true, "kinetic_energy": "Sr 69%"}, {"frequency_cm-1": 145, "symmetry": "A (∥ b)", "relative_intensity": 1, "raman_active": true, "kinetic_energy": "O 46%, Sr 37%"}, {"frequency_cm-1": 146, "symmetry": "B (⊥ b)", "relative_intensity": 0, "raman_active": true, "kinetic_energy": "O 52%, Sr 28%"}, {"frequency_cm-1": 170, "symmetry": "A (∥ b)", "relative_intensity": 0, "raman_active": true, "kinetic_energy": "O 86%", "motion": "bends Si₂O₇ groups"}, {"frequency_cm-1": 180, "symmetry": "B (⊥ b)", "relative_intensity": 2, "raman_active": true, "kinetic_energy": "O 62%, Sr 31%"}, {"frequency_cm-1": 207, "symmetry": "B (⊥ b)", "relative_intensity": 0, "raman_active": true, "kinetic_energy": "O 86%", "motion": "turns Si₂O₇ groups"}, {"frequency_cm-1": 233, "symmetry": "A (∥ b)", "relative_intensity": 7, "raman_active": true, "kinetic_energy": "O 52%, Zr 37%"}, {"frequency_cm-1": 250, "symmetry": "B (⊥ b)", "relative_intensity": 34, "raman_active": true, "kinetic_energy": "O 47%, Zr 40%"}, {"frequency_cm-1": 259, "symmetry": "A (∥ b)", "relative_intensity": 8, "raman_active": true, "kinetic_energy": "O 66%, Sr 20%"}, {"frequency_cm-1": 273, "symmetry": "B (⊥ b)", "relative_intensity": 25, "raman_active": true, "kinetic_energy": "Zr 47%, O 45%"}, {"frequency_cm-1": 317, "symmetry": "A (∥ b)", "relative_intensity": 26, "raman_active": true, "kinetic_energy": "O 74%, Zr 18%", "motion": "stretches Zr–O"}, {"frequency_cm-1": 343, "symmetry": "B (⊥ b)", "relative_intensity": 3, "raman_active": true, "kinetic_energy": "O 71%", "motion": "turns Si₂O₇ groups"}, {"frequency_cm-1": 364, "symmetry": "A (∥ b)", "relative_intensity": 0, "raman_active": true, "kinetic_energy": "O 88%", "motion": "bends Si₂O₇ groups"}, {"frequency_cm-1": 371, "symmetry": "B (⊥ b)", "relative_intensity": 4, "raman_active": true, "kinetic_energy": "O 91%", "motion": "bends Si₂O₇ groups"}, {"frequency_cm-1": 409, "symmetry": "B (⊥ b)", "relative_intensity": 1, "raman_active": true, "kinetic_energy": "O 75%, Si 21%", "motion": "bends Si₂O₇ groups"}, {"frequency_cm-1": 431, "symmetry": "A (∥ b)", "relative_intensity": 0, "raman_active": true, "kinetic_energy": "O 94%", "motion": "bends Si₂O₇ groups"}, {"frequency_cm-1": 443, "symmetry": "B (⊥ b)", "relative_intensity": 30, "raman_active": true, "kinetic_energy": "O 71%, Si 26%", "motion": "bends Si₂O₇ groups"}, {"frequency_cm-1": 474, "symmetry": "A (∥ b)", "relative_intensity": 3, "raman_active": true, "kinetic_energy": "O 70%, Si 28%", "motion": "bends Si₂O₇ groups"}, {"frequency_cm-1": 500, "symmetry": "B (⊥ b)", "relative_intensity": 1, "raman_active": true, "kinetic_energy": "O 65%, Si 30%", "motion": "bends Si₂O₇ groups"}, {"frequency_cm-1": 532, "symmetry": "A (∥ b)", "relative_intensity": 4, "raman_active": true, "kinetic_energy": "O 89%", "motion": "bends Si₂O₇ groups"}, {"frequency_cm-1": 539, "symmetry": "A (∥ b)", "relative_intensity": 4, "raman_active": true, "kinetic_energy": "O 55%, Si 41%", "motion": "bends Si₂O₇ groups"}, {"frequency_cm-1": 567, "symmetry": "B (⊥ b)", "relative_intensity": 25, "raman_active": true, "kinetic_energy": "O 69%, Si 25%", "motion": "bends Si₂O₇ groups"}, {"frequency_cm-1": 661, "symmetry": "A (∥ b)", "relative_intensity": 5, "raman_active": true, "kinetic_energy": "Si 59%, O 41%", "motion": "stretches Si–O symmetrically"}, {"frequency_cm-1": 853, "symmetry": "B (⊥ b)", "relative_intensity": 58, "raman_active": true, "kinetic_energy": "O 82%, Si 18%", "motion": "stretches Si–O"}, {"frequency_cm-1": 877, "symmetry": "A (∥ b)", "relative_intensity": 92, "raman_active": true, "kinetic_energy": "O 62%, Si 38%", "motion": "stretches Si–O antisymmetrically"}, {"frequency_cm-1": 891, "symmetry": "B (⊥ b)", "relative_intensity": 22, "raman_active": true, "kinetic_energy": "O 60%, Si 40%", "motion": "stretches Si–O antisymmetrically"}, {"frequency_cm-1": 936, "symmetry": "B (⊥ b)", "relative_intensity": 100, "raman_active": true, "kinetic_energy": "O 58%, Si 42%", "motion": "stretches Si–O antisymmetrically"}, {"frequency_cm-1": 937, "symmetry": "A (∥ b)", "relative_intensity": 3, "raman_active": true, "kinetic_energy": "O 67%, Si 33%", "motion": "stretches Si–O antisymmetrically"}, {"frequency_cm-1": 973, "symmetry": "B (⊥ b)", "relative_intensity": 13, "raman_active": true, "kinetic_energy": "O 91%", "motion": "stretches Si–O antisymmetrically"}, {"frequency_cm-1": 979, "symmetry": "A (∥ b)", "relative_intensity": 0, "raman_active": true, "kinetic_energy": "O 77%, Si 23%", "motion": "stretches Si–O"}]}, "structure": {"cell": {"a": 7.035, "b": 8.757, "c": 4.685, "beta": 100.1}, "sites": [["Sr", "2a", 0, 0, 0], ["Zr", "2a", 0, 0.5996, 0], ["Si", "4c", 0.2095, 0.2761, 0.4257], ["O", "2b", 0, 0.2129, 0.5], ["O", "4c", 0.1364, 0.7808, 0.277], ["O", "4c", 0.1757, 0.4363, 0.2463], ["O", "4c", 0.223, 0.644, 0.7803]], "relaxed_in": "r²SCAN", "starting_structure": "a calculated one from the Alexandria database"}, "ground_state": {"method": "r²SCAN", "program": "dft", "energy_above_hull_meV_per_atom": 30, "magnetic_order": "none"}, "notes_on_the_results": {"notes": ["The second strongest line, at 877 cm⁻¹, is 92% as strong as the strongest, so a small error could make them change places.", "The Born charges, as means over directions and each element's atoms, are 2.50 for Sr, 5.13 for Zr, 3.60 for Si and −2.12 for O. A line's dipole needn't follow from the mean Born charges, since their principal values run from −3.75 to −1.24 for O.", "The remaining notes are on the crystal's structure and ground state.", "Another structure of this formula, a measured one (COD 2009819) in space group P2_1/c, lies 21 meV per atom below the crystal."]}, "run_times": {"this_property": ["r²SCAN DFPT Γ-point phonons, permittivity and Born charges with their ground state (11 atoms, 75 k-points, further k-points of its own for the field's response): 40 s on 16 vCPUs (Intel Xeon)."]}}